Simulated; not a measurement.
{"formula": "BaPtCm2O5", "space_group": "P4/mbm", "property": "band gap", "method": {"name": "HSE06, without phonons or spin–orbit coupling, but for the values that name the coupling", "program": "dft", "known_error": "We have no test on such magnets, and in our tests on four magnetic dioxides of actinides HSE06 missed the measured gap by 0.3 eV on average."}, "notes": ["Whether the gap is direct is judged in the zone of the magnetic cell, which is twice as large as the crystal's primitive cell and folds its bands.", "That is with the moments along c, and is only an estimate, since a magnet's band edges may be other states in the two methods.", "The remaining notes are on the crystal's structure and ground state.", "Nearly all the compounds of Cm from which the hull is built are copies of like elements' compounds, so a missing competing phase is likelier than usual.", "r²SCAN can choose the wrong magnetic order, or give one to a crystal that really has none."], "caution": "The crystal's structure or ground state is in some doubt; see the notes after the results.", "structure": {"cell": {"a": 6.72, "c": 5.935}, "sites": [["Ba", "2a", 0, 0, 0], ["Pt", "2d", 0, 0.5, 0], ["Cm", "4h", 0.174, 0.674, 0.5], ["O", "2b", 0, 0, 0.5], ["O", "8k", 0.359, 0.859, 0.253]], "relaxed_in": "r²SCAN", "starting_structure": "a guess, made by putting other elements into another crystal's structure, with its cell estimated from like compounds, by learned potentials and a fit to DFT's volumes"}, "values": {"band_gap_eV": 3.93, "gap_type": "indirect, but nearly direct", "least_direct_gap_eV": 3.94, "band_gap_with_spin_orbit_eV": 3.6}, "ground_state": {"method": "r²SCAN", "program": "dft", "energy_above_hull_meV_per_atom": 0, "band_gap_eV": 2.89, "band_gap_with_spin_orbit_eV": 2.55, "magnetic_order": "antiferromagnetic"}, "notes_on_the_results": {"notes": ["The gap with spin–orbit coupling is HSE06's, less the 0.33 eV that the coupling takes from the gap in r²SCAN on this structure.", "The remaining notes are on the crystal's structure and ground state.", "The ground state's band edges weren't searched for again with spin–orbit coupling, so its gap with that may be too wide."]}, "run_times": {"this_property": ["HSE06 single point with band energies (36 atoms, 18 k-points, bands at 4 k-points, spin-polarised): 5.6 min on 32 vCPUs (Intel Xeon)."]}}